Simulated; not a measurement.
{"formula": "CdZnSe2", "space_group": "P3m1", "property": "point defect", "of": {"defect": "In on Cd's site"}, "method": {"name": "HSE06 supercell at one k-point, with the atoms held where r²SCAN+rVV10 left them after a search in PBEsol, and corrected for its size", "program": "VASP 6.6.1, with our DFT code for the band gap and the permittivities, and pydefect 0.10.1 for the correction"}, "notes": ["Charges from +1 to −1 were calculated, in a supercell of 48 atoms whose images lie 10.7 Å apart. There, at one mean-value k-point, away from Γ, VASP relaxed twelve defect structures with PBEsol, and then, with r²SCAN+rVV10, the best at each charge that the defect held. A relaxation stops, often at its first step in the second functional, once it is predicted to gain under 4 meV more in the first or 8 meV in the second, and that gain is counted. One that runs out of steps may have up to 50 meV left. The size correction (after Kumagai and Oba) uses a static permittivity of 9.5 to 9.7 by axis.", "Only the nearest neighbours are listed, so longer bonds may be left out.", "A shallow level's depth isn't the hybrid's own, since the model takes its mass and permittivity from the study in r²SCAN.", "The remaining notes are on the crystal's structure and ground state.", "The gap in r²SCAN+rVV10 is typically 20 to 30% too narrow, by our tests."], "values": {"host_band_gap_eV": 1.76, "stable_charges": [1, 0], "transition_levels": [{"charges": "+1/0", "above_valence_band_eV": 1.74, "below_conduction_band_eV": 0.02, "kind": "shallow donor"}]}, "structure": {"cell": {"a": 4.13, "c": 6.857}, "sites": [["Cd", "1a", 0, 0, 0], ["Zn", "1b", "1/3", "2/3", 0.492], ["Se", "1a", 0, 0, 0.3836], ["Se", "1b", "1/3", "2/3", 0.8476]], "relaxed_in": "r²SCAN+rVV10", "starting_structure": "a calculated one from the Open Quantum Materials Database"}, "ground_state": {"method": "r²SCAN+rVV10", "program": "our DFT code", "energy_above_hull_meV_per_atom": 29, "magnetic_order": "none"}, "notes_on_the_results": {"notes": ["VASP then ran HSE06 on two of the defect's structures and on the perfect cell, with the atoms held. Those are the states that were stable in r²SCAN or might become so, and the hybrid hasn't tested any other charge. The valence-band top is the perfect cell's highest level, moved by r²SCAN's step from its k-point to the true top, and the gap of 1.8 eV is HSE06's by our DFT code.", "As the Fermi level rises through the gap, the defect's charge goes from +1 to 0. (+1/0) is shallow: no deeper state of its electron was found, and a hydrogen-like model with a calculated band mass of 0.12 free-electron masses binds it by roughly 0.019 eV. No negative state was found to be stable in the gap.", "Counting from the valence-band top, the study from r²SCAN+rVV10's energies, in the same gap, has (+1/0) shallow, about 0.019 eV from the conduction-band bottom by a hydrogen-like model.", "At a charge of +1, it has 4 Se at 2.54 to 2.61 Å, where Cd had 4 Se at 2.60 to 2.63 Å.", "The remaining notes are on the crystal's structure and ground state.", "Another structure of this formula, one built by analogy in space group I-42d, lies 25 meV per atom below the crystal."], "on_the_method": {"known_error": "Twenty donors' levels were 0.13 eV from measured ones on average, but the eight deeper than 0.1 eV were 0.3 off and the worst 1.2."}}, "run_times": {"this_property": ["Our DFT code, r²SCAN single point, 2 runs (4 atoms): 5 s (144 k-points) and 8 s (450 k-points) on 4 vCPUs (AMD EPYC).", "Our DFT code, r²SCAN single point with band energies, 2 runs (4 atoms, 144 k-points): 7 s (bands at 4 k-points) and 10 s (bands at 82 k-points) on 4 vCPUs (AMD EPYC).", "Our DFT code, HSE06 single point (4 atoms, 196 k-points): 22 s on 16 vCPUs (Intel Xeon).", "Our DFT code, r²SCAN single point with band energies (4 atoms, 240 k-points, bands at 4 k-points): 9 s on 4 vCPUs (Intel Xeon).", "Our DFT code, r²SCAN DFPT Γ-point phonons, permittivity and Born charges with their ground state (4 atoms, 288 k-points, 648-point k-mesh for the density and further k-points of its own for the field's response): 41 s on 16 vCPUs (Intel Xeon).", "pydefect, finite-size charge corrections, 18 runs: 2 to 4 s each on 4 vCPUs, summing to 47 s.", "Its runs, timed or not, include those on the perfect crystal, and the semilocal search for the defect's structures."]}}